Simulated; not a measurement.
{"formula": "CuZnGa", "space_group": "Pnma", "property": "orbital make-up of the electronic states", "method": {"name": "r²SCAN, with Löwdin's projections of the states", "program": "our DFT code", "known_error": "In our tests on 61 crystals, our DFT code and VASP agreed within 0.05 eV on a centre and 1 point on a share nine times in ten, but another choice of orbitals often changes a share by 10 to 60% of itself, and typically moves a centre by 0.1 eV, or by 0.3 for an early metal's d and 0.7 for a metal's p."}, "notes": ["Our DFT code projects the states on free atoms' orbitals, made orthogonal by Löwdin's method, and our own script averages over energy, so counts and shares are approximate.", "A shell's centre is the mean energy of the middle 80% of its filled states, over all its element's atoms, and its marks are the means around their 10% and 90% points. Its count includes its share of the bonds, so a formally empty shell has one too.", "In our tests against measurement (in arXiv:1505.05245 and arXiv:2007.11150), r²SCAN put the d states of Zn and Cd 1.6 to 3.2 eV too high.", "Energies are from the Fermi level, and states are counted down to −12 eV, or −17 for Zn 3d, Ga 4s and Ga 4p. A shell may have gaps between its marks, so its centre is a mean and needn't be a level. Weight in a distant band can pull a mark far out, and the centre too.", "Densities of states are of both spins, and are converged to about 5%, except beside narrow peaks and in dips. Those at the Fermi level are averaged over about 0.1 eV, so beside a steep edge they take in its tail.", "The rest of the states lies in shells that aren't named, such as most elements' outer s, or in no orbital, as between the atoms. Most metals' empty p shells aren't projected on, so their neighbours' counts and shares take in part of that weight."], "values": {"filled_shells": {"Cu 3d": {"electrons_per_atom": 9.7, "centre_eV": -3.76, "lower_mark_eV": -4.8, "upper_mark_eV": -2.7}, "Zn 3d": {"electrons_per_atom": 10.0, "centre_eV": -7.65, "lower_mark_eV": -8.0, "upper_mark_eV": -7.2}, "Ga 4s": {"electrons_per_atom": 1.5, "centre_eV": -6.53, "lower_mark_eV": -9.5, "upper_mark_eV": -1.8}, "Ga 4p": {"electrons_per_atom": 2.9, "centre_eV": -3.35, "lower_mark_eV": -7.7, "upper_mark_eV": -0.6}}, "states_at_the_fermi_level_per_eV_per_atom": 0.27, "mean_states_per_eV_per_atom_in_ranges_from_the_fermi_level": {"−1.5 to 0 eV": 0.32, "−0.3 to 0 eV": 0.27, "0 to 0.3 eV": 0.29, "0 to 1.5 eV": 0.25}, "shares_at_the_fermi_level_percent": {"Ga 4p": 60, "Cu 3d": 10, "Ga 4s": 7, "Zn 3d": 1, "the rest": 22}, "states_at_the_fermi_level_per_eV_per_atom_of_its_element": {"Cu 3d": 0.079, "Zn 3d": 0.01, "Ga 4s": 0.057, "Ga 4p": 0.49}}, "structure": {"cell": {"a": 7.888, "b": 3.774, "c": 6.025}, "sites": [["Cu", "4c", 0.1085, 0.25, 0.0019], ["Zn", "4c", 0.3826, 0.25, 0.7957], ["Ga", "4c", 0.3691, 0.25, 0.2235]], "relaxed_in": "r²SCAN", "starting_structure": "a calculated one from the Alexandria database"}, "ground_state": {"method": "r²SCAN", "program": "our DFT code", "energy_above_hull_meV_per_atom": 42, "magnetic_order": "none"}, "notes_on_the_results": {"notes": ["Within 1.5 eV of the Fermi level the density of states, per eV and atom and averaged over about 0.1 eV, is highest (0.40) at the lower end of that range. Within 1.5 eV of the Fermi level it is lowest (0.23) at +1.15 eV."]}, "run_times": {"this_property": ["Our DFT code, r²SCAN single point with density of states (12 atoms, 300 k-points, 1,683-point k-mesh for the density of states): 29 s on 16 vCPUs (AMD EPYC)."]}}